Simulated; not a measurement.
{"formula": "KAlSiS4", "space_group": "I-4", "property": "band gap", "method": {"name": "HSE06, without phonons or spin–orbit coupling, but for the values that name the coupling", "program": "dft", "known_error": "In our tests on crystals other than halides to which it gave 4 to 6 eV, HSE06 missed 14 measured band gaps by 0.4 eV on average, nearly always too narrow, and 28 edges of absorption by as much, either way."}, "notes": ["HSE06's band edges were sought on its k-mesh, at points where the ground state's bands lie at or near their edges, and where its own levels pointed to a narrower gap. So a place that symmetry doesn't fix is usually taken from those bands, and is only rough.", "Coordinates of k are in the reciprocal axes of the conventional cell."], "caution": "The crystal's structure or ground state is in some doubt; see the notes after the results.", "values": {"band_gap_eV": 5.0, "gap_type": "indirect", "valence_top_at": "zone-boundary point k = (0.5, 0, 0.5)", "conduction_bottom_at": "near k = (0.72, 0.23, 0.07)", "least_direct_gap_eV": 5.1, "least_direct_gap_at": "near k = (0.75, 0, 0)", "band_gap_with_spin_orbit_eV": 4.99}, "structure": {"cell": {"a": 6.522, "c": 8.387}, "sites": [["K", "2a", 0, 0, 0], ["Al", "2b", 0, 0, 0.5], ["Si", "2c", 0, 0.5, 0.25], ["S", "8g", 0.1585, 0.2491, 0.3595]], "relaxed_in": "r²SCAN+rVV10", "starting_structure": "a calculated one from the Alexandria database"}, "ground_state": {"method": "r²SCAN+rVV10", "program": "dft", "energy_above_hull_meV_per_atom": 108, "band_gap_eV": 4.3, "magnetic_order": "none"}, "notes_on_the_results": {"notes": ["The gap with spin–orbit coupling is HSE06's, less the 0.01 eV that the coupling takes from the gap in r²SCAN on this structure.", "The remaining notes are on the crystal's structure and ground state.", "The crystal lies 108 meV per atom above another structure of this formula, one from our own calculations in space group P4/nbm."]}, "run_times": {"this_property": ["HSE06 single point with band energies (7 atoms, 3×3×3 k-mesh, bands at 7 k-points): 7 s on 16 vCPUs (AMD EPYC).", "r²SCAN single point, 2 runs (7 atoms): 3 s (4×4×4 k-mesh) and 5 s (192 k-points) on 4 vCPUs (AMD EPYC).", "r²SCAN single point with band energies, 3 runs (7 atoms, 4×4×4 k-mesh): from 5 s (bands at 75 k-points) to 7 s (bands at 76 k-points) on 4 vCPUs (AMD EPYC), summing to 18 s.", "r²SCAN+SOC single point with band energies (7 atoms, 4×4×4 k-mesh, with a search for the band edges over many further k-points): 13 s on 16 vCPUs (AMD EPYC).", "Together these used 7.1 vCPU-minutes.", "Of these, the runs added for a study of the band edges with spin–orbit coupling (methods run: r²SCAN, r²SCAN+SOC) used 5.2 vCPU-minutes.", "A calculation may also rest on runs that weren't added for it."]}}